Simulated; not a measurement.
{"material": "amorphous B₆₈H₃₂ at 2.122 g/cm³", "family": "covalent amorphous films", "design": {"base": "B", "second": "H", "second_percent": 32, "third": null, "third_percent": 0, "fourth": null, "fourth_percent": 0, "packing": 104}, "nominal_atomic_percent": {"B": 68.0, "H": 32.0}, "method": "Learned potentials (NEPs) cooled 6 melts of about 128 atoms (starting temperature 2000 to 2300 K) at 4.3 to 5.1 K/ps, at the design's density. Of several coolings of each, the amorphous one of lowest energy was annealed by the learned potential PET-MAD. The amorphous ones were 6 from NEP89. r²SCAN+rVV10 then relaxed each glass's atoms at 0 K. Springs hindered gas molecules from forming while it was hot, and where there is Si they also hinder any O from bonding to C or H. The density is an input. So fast a quench leaves far more dangling bonds than a real film has, and the composition may really crystallise or unmix. VASP then calculated the cells in r²SCAN+rVV10 at one k-point, without spin. A cell counts as relaxed if no force is over 0.15 eV/Å. A learned potential proposes how the ions follow a strain or a field, and directions in which it slides are pinned. That can leave one cell's modulus a fifth too high. The moduli are Voigt's averages, an upper bound. Neighbours are counted within 0.4 Å of the sum of their covalent radii but not across four-membered rings, and their means are over the atoms other than hydrogen. The mean bond length averages each kind of bond's median, and leaves out bonds to hydrogen. The formation energy is from the elements' crystals and molecules, whose runs had their own cutoff and k-meshes, with no correction. The electrons' responses are plain r²SCAN's. The spectrum is of independent electrons on a finer mesh, with the empty bands raised by HSE06's shift. The index is at 633 nm, from ε∞ in a finite field, with that spectrum's dispersion. A defect's absorption can pull a cell's index below √ε∞.", "check_against_measurements": {"summary": "Against measurements on deposited films, at their measured densities, this method's mean error, and its root-mean-square error in a change, were: Young's modulus 15% high and 31% (9 cases, and 4 with no value); index 31% high and 76% (10 cases, and 7 with no value); dielectric constant κ 4% low and 23% (13 cases, and 1 with no value). Over amorphous materials of all sorts, they were 1% high and 2% for 50 bond lengths, and 1% high and 13% for 53 coordination numbers. The index did no better than predicting no change. No formation energy or thermal conductivity was compared.", "properties": {"Young's modulus": {"bar": "missed, with an error in a change of 31%, against a bar of 22% and 143% for predicting no change", "least_change_taken_as_resolved": "37%"}, "dielectric constant κ": {"bar": "missed, with an error in a change of 23%, against a bar of 15% and 40% for predicting no change", "least_change_taken_as_resolved": "27%"}, "mean bond length": {"bar": "missed, with an error in a change of 2.7% among films, against a bar of 2% and 22% for predicting no change", "least_change_taken_as_resolved": "4%"}, "mean coordination number": {"bar": "missed, with an error in a change of 13% (15% among films), against a bar of 10% and 69% for predicting no change", "least_change_taken_as_resolved": "17%"}}, "failed": {"refractive index": "an error in a change of 76%, against a bar of 3.5% and 18% for predicting no change"}}, "density_g_per_cm3": {"mean": 2.122, "standard_error": 0.0, "cells": 5}, "youngs_modulus_gpa": {"mean": 263.744, "standard_error": 11.888, "cells": 5}, "refractive_index": {"mean": 3.145, "standard_error": 0.158, "cells": 2}, "static_dielectric_constant": {"mean": 10.26, "standard_error": 1.264, "cells": 2}, "mean_coordination": {"mean": 6.324, "standard_error": 0.048, "cells": 5}, "mean_bond_length_angstrom": {"mean": 1.758, "standard_error": 0.004, "cells": 5}, "formation_energy_ev_per_atom": {"mean": 0.128, "standard_error": 0.005, "cells": 5}, "pressure_gpa": {"mean": 19.032, "standard_error": 1.067, "cells": 5}, "reuss_lower_bound_on_youngs_modulus_gpa": 244.475, "neighbours": {"B": {"B": {"number": 5.775, "median_distance_angstrom": 1.758}, "H": {"number": 0.549, "median_distance_angstrom": 1.172}}, "H": {"B": {"number": 1.166, "median_distance_angstrom": 1.172}}}, "notes_on_the_results": {"remarks": ["At this density 1 of the 6 melts ended with a large hole, or with no network that runs through the cell in all three directions, and is left out.", "Cell 1 gave no response to a field. Its ε∞ was very uneven or far too large, as a level in the gap can make it, and is left out.", "HSE06's highest filled and lowest empty levels at Γ, which may be a defect's, lie 0.97, 1.22, 1.81 eV apart in the cells. It puts the six levels on each side of the gap 0.62 eV further apart, on average, than r²SCAN does.", "The cells' own indices are 2.992, 3.309.", "These cells' mean spectrum absorbs at the index's wavelength (α is about 100,000 cm⁻¹), so that figure is the real part."]}, "run_times": ["melt and quenches on learned NEPs in LAMMPS, and an anneal on PET-MAD-S 1.6, 6 runs (128 atoms): 7,193 to 8,665 s each on 4 vCPUs (AMD EPYC).", "r²SCAN+rVV10 relaxation in VASP, 5 runs (128 atoms): 350 to 1,130 s each on 16 vCPUs (AMD EPYC, Intel Xeon).", "r²SCAN response to a field in VASP, 3 runs (128 atoms): 405 to 451 s each on 16 vCPUs (AMD EPYC, Intel Xeon).", "r²SCAN+rVV10 force constants in VASP, 3 runs (128 atoms): 336 to 571 s each on 16 vCPUs (AMD EPYC, Intel Xeon).", "r²SCAN+rVV10 elastic constants in VASP, 5 runs (128 atoms): 503 to 1,177 s each on 16 vCPUs (AMD EPYC).", "HSE06 levels in VASP, 3 runs (128 atoms): 50 to 62 s each on 16 vCPUs (AMD EPYC).", "r²SCAN optical spectrum in VASP, 3 runs (128 atoms): 149 to 232 s each on 16 vCPUs (AMD EPYC, Intel Xeon)."]}